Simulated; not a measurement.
{"formula": "Ag2MgGeO4", "space_group": "I-4", "property": "point defect", "of": {"defect": "Mg vacancy"}, "method": {"name": "HSE06 supercell at one k-point, with the atoms held where r²SCAN left them after a search in PBEsol, and corrected for its size, with a higher spin's energy counted from its closed shell's by a second code", "program": "VASP 6.6.1, with our DFT code for the band gap and the permittivities, our DFT code for the energy of a higher spin against its closed shell, and pydefect 0.10.1 for the correction", "known_error": "This sort of defect wasn't checked systematically, but donors' levels deeper than 0.1 eV were 0.3 eV from measured ones on average, and anion vacancies' 0.5 eV. None of those checks against measurement had a state whose energy was counted from its closed shell's by a second code, as one is here."}, "notes": ["Charges from +2 to −2 were calculated, in a supercell of 64 atoms whose images lie 10.1 Å apart. There, at one mean-value k-point, away from Γ, VASP relaxed 23 defect structures with PBEsol, and then, with r²SCAN, the best at each charge that the defect held. A relaxation stops, often at its first step in the second functional, once it is predicted to gain under 4 meV more in the first or 8 meV in the second, and that gain is counted. One that runs out of steps may have up to 50 meV left. The size correction (after Kumagai and Oba) uses a static permittivity of 8.4 to 12.4 by axis.", "At a charge of 0 or above, the vacancy's holes can bond the anions around it in many ways. So further starting structures brought those anions together, or moved one towards the empty site. The most promising new structures, if any, were also relaxed in r²SCAN, and count where it finds them clearly lower. A still lower one isn't ruled out.", "The remaining notes are on the crystal's structure and ground state.", "r²SCAN puts Cu's and Ag's filled d levels too high, so such a compound's gap is typically 0.8 to 1.5 eV too narrow, and can close."], "values": {"host_band_gap_eV": 1.98, "stable_charges": [0, -1, -2], "transition_levels": [{"charges": "0/-1", "above_valence_band_eV": null, "below_conduction_band_eV": null}, {"charges": "-1/-2", "above_valence_band_eV": null, "below_conduction_band_eV": null}]}, "structure": {"cell": {"a": 5.054, "c": 8.599}, "sites": [["Ag", "2a", 0, 0, 0], ["Ag", "2c", 0, 0.5, 0.25], ["Mg", "2b", 0, 0, 0.5], ["Ge", "2d", 0, 0.5, 0.75], ["O", "8g", 0.1624, 0.2665, 0.6324]], "relaxed_in": "r²SCAN", "starting_structure": "a calculated one from the Alexandria database"}, "ground_state": {"method": "r²SCAN", "program": "our DFT code", "energy_above_hull_meV_per_atom": 42, "magnetic_order": "none"}, "notes_on_the_results": {"notes": ["VASP then ran HSE06 on four of the defect's structures and on the perfect cell, with the atoms held. Those are the states that were stable in r²SCAN or might become so, and the hybrid hasn't tested any other charge. The valence-band top is the perfect cell's highest level, moved by r²SCAN's step from its k-point to the true top, and the gap of 2.0 eV is HSE06's by our DFT code.", "A hybrid can put a charge's structures and spins in another order than r²SCAN does, and tends to favour bonds between anions. So any other one that r²SCAN had relaxed was to be repeated too, if by r²SCAN's differences of energy it would come within 0.2 eV of being stable in HSE06, within 0.5 eV at a charge that HSE06 hadn't yet run, or within 0.8 eV where it has more such bonds than r²SCAN's choice. None came so near.", "As the Fermi level rises through the gap, the defect's charge goes from 0 to −1, then −2. No positive state was found to be stable in the gap.", "At a charge of −2, its 4 nearest O (at first 1.95 Å away) move by under 0.05 Å on average. At a charge of −1, with one unpaired electron and 73% of the atoms' spin on one Ag and two O, one Ag atom nearby moves 1.1 Å towards the site, and then has 4 O at 2.12 to 2.36 Å, while 3 other Ag atoms move 0.6 to 0.9 Å towards the site. At a charge of 0, with two unpaired electrons and 70% of the atoms' spin on three Ag and four O, its 4 nearest O (at first 1.95 Å away) move by under 0.05 Å on average.", "Where a closed shell's last filled and first empty orbitals lay close in energy and were at least partly localised, our DFT code relaxed it in r²SCAN both without spin and as a triplet. For the charge of 0, where they lay 0.09 eV apart, the triplet was then relaxed in VASP too, and there it lies 0.10 eV lower than the closed shell, and so takes its place. So the spin at 0 is unsure in r²SCAN. Our DFT code then ran HSE06 on both spins, each held at its own structure in r²SCAN. The higher spin's energy is VASP's for the closed shell plus our DFT code's difference, and its atoms' spins are our DFT code's, by Hirshfeld's partition. In HSE06 the triplet at 0 is 0.44 eV lower than the closed shell, and takes its place. No state with opposed spins and no net moment was sought.", "Each charge's spin was chosen at a k-point that splits degenerate levels, and in PBEsol unless another came close there or a triplet was run as above, so a higher one may be the true one. Only the nearest neighbours are listed, so longer bonds may be left out.", "Separate calculations, on this crystal or similar ones, suggest that, at a charge of +1 or −1, the vacancy may have a lower structure than this search found, in which an atom of another element has left its own site for the empty one. So the values that this is estimated to change most aren't given, and others may be off by some tenths of an eV. The other values and notes are for the structures that were found, which may persist behind a barrier that wasn't calculated."]}, "run_times": {"this_property": ["Our DFT code, r²SCAN single point (8 atoms, 75 k-points): 3 s on 4 vCPUs (AMD EPYC 9R05).", "Our DFT code, HSE06 single point with band energies (8 atoms, 128 k-points, bands at 1 k-point): 35 s on 16 vCPUs (Intel Xeon).", "Our DFT code, r²SCAN single point with band energies (8 atoms, 6×6×6 k-mesh, bands at 4 k-points): 6 s on 4 vCPUs (Intel Xeon 6975P-C).", "Our DFT code, r²SCAN DFPT Γ-point phonons, permittivity and Born charges with their ground state (8 atoms, 6×6×6 k-mesh, further k-points of its own for the field's response): 1.9 min on 4 vCPUs (AMD EPYC 9R45).", "pydefect, finite-size charge corrections, 32 runs: 2 to 5 s each on 4 vCPUs, summing to 80 s.", "Our DFT code, r²SCAN relaxation of a supercell's atoms, to compare its spins, 2 runs (63 atoms, 1 k-point): 3.2 min (3 steps) and 9.5 min (spin-polarised, 6 steps) on 4 vCPUs (Intel Xeon).", "Our DFT code, HSE06 single point of a supercell, to compare its spins, 2 runs (63 atoms, 1 k-point): 5.3 min and 10 min (spin-polarised) on 4 vCPUs (Intel Xeon).", "Its runs, timed or not, include those on the perfect crystal, and the semilocal search for the defect's structures."]}}